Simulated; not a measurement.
{"formula": "HfZr2Se6", "space_group": "P-31m", "property": "one free layer's structure and bands, and the energy to peel it off the crystal", "method": {"name": "r²SCAN+rVV10, with HSE06 for the gap that is marked so", "program": "dft", "known_error": "In our tests its exfoliation energies lay within the wide scatter of measurements for three crystals and 35% under the one measurement for a fourth, the gaps of 11 monolayers were on average a fifth narrower than tunnelling spectra give on a substrate (which itself narrows them), and the ionisation energies of three dichalcogenides were within 0.15 eV of the usual values on a substrate, so that with the narrow gaps their affinities came out 0.4 to 0.6 eV too large, while wide-gap BN's ionisation energy was 1.5 eV too small. Those tests were all without HSE06."}, "notes": ["The layer's other figures leave out spin–orbit coupling.", "The shortest contact between the crystal's layers is Se–Se.", "The layer was relaxed with about 14 Å of vacuum between its images, keeping its symmetry, and wasn't tested for distortions or unstable vibrations. Its cell is converged to about 0.3% by its stress, with any steps made between relaxations in fixed cells.", "The space group and the ground state are the bulk crystal's, as are the sizes of the errors in the later notes, though their warnings about the method hold for the layer too.", "The remaining notes are on the crystal's structure and ground state.", "With spin–orbit coupling a gap in r²SCAN+rVV10 is usually too narrow, so it needn't be nearer the real one than the gap without."], "caution": "Some of these results are doubtful; see the notes after them.", "values": {"exfoliation_energy_meV_per_Å2": 18.9, "exfoliation_energy_meV_per_atom": 78, "layer_band_gap_eV": 0.85, "layer_gap_is_direct": false, "layer_least_direct_gap_eV": 1.52, "layer_valence_top_at": "Γ", "layer_conduction_bottom_at": "M", "layer_band_gap_hse06_eV": 1.21, "layer_band_gap_with_spin_orbit_eV": 0.69, "layer_ionisation_energy_eV": 5.95, "layer_electron_affinity_eV": 5.1, "layer_magnetic_order": "none", "layer_thickness_between_outermost_nuclei_Å": 3.13, "layer_strain_when_freed_percent": 0.0, "layer_spacing_in_the_crystal_Å": 6.19, "shortest_contact_between_layers_Å": 3.75}, "structure": {"free_layer": {"layer_group_in_its_standard_setting": "p-31m", "cell": {"a": 6.54, "b": 6.54, "gamma": 120.0}, "columns": ["element", "x", "y", "height_Å"], "atoms": [["Hf", 0.0, 0.0, 0.0], ["Zr", 0.3333, 0.6667, 0.0], ["Zr", 0.6667, 0.3333, 0.0], ["Se", 0.0, 0.3306, -1.565], ["Se", 0.3306, 0.0, -1.565], ["Se", 0.6694, 0.6694, -1.565], ["Se", 0.0, 0.6694, 1.565], ["Se", 0.3306, 0.3306, 1.565], ["Se", 0.6694, 0.0, 1.565]], "relaxed_in": "r²SCAN+rVV10"}, "bulk_crystal": {"cell": {"a": 6.54, "c": 6.192}, "sites": [["Hf", "1a", 0, 0, 0], ["Zr", "2c", "1/3", "2/3", 0], ["Se", "6k", 0.3306, 0, 0.2528]], "relaxed_in": "r²SCAN+rVV10", "starting_structure": "a calculated one from the Alexandria database"}}, "ground_state": {"method": "r²SCAN+rVV10", "program": "dft", "energy_above_hull_meV_per_atom": 0, "magnetic_order": "none"}, "notes_on_the_results": {"notes": ["Where the edges lie is less sure than the gap, since other valleys may come close.", "In HSE06, by the DFT code, at the same positions and without spin–orbit coupling, the layer's gap is 1.21 eV, indirect by 0.77 eV. The crystal's gap in HSE06 is 1.03 eV.", "In the DFT code's r²SCAN+rVV10, the layer's gap is 0.69 eV with spin–orbit coupling and 0.85 eV without.", "The remaining notes are on the crystal's structure and ground state.", "At its size, the gap in r²SCAN+rVV10 is typically 20 to 40% too narrow, by our tests, and can be under half the real one."]}, "run_times": {"this_property": ["r²SCAN+rVV10 single point, 8 runs (9 atoms): from 9 s (32 k-points, cell with vacuum) to 25 s (150 k-points) on 4 vCPUs (AMD EPYC), summing to 2.1 min.", "r²SCAN+rVV10 relaxation in a fixed cell, 2 runs (9 atoms, 25 k-points, cell with vacuum): 15 s (2 steps) and 18 s (4 steps) on 4 vCPUs (AMD EPYC).", "r²SCAN+rVV10 single point with band energies, 4 runs (9 atoms, 25 k-points, cell with vacuum): from 7 s (bands at 36 k-points) to 12 s (bands at 48 k-points) on 16 vCPUs (AMD EPYC), summing to 37 s.", "HSE06 single point with band energies (9 atoms, 32 k-points, bands at 2 k-points, cell with vacuum): 30 s on 32 vCPUs (AMD EPYC).", "HSE06 single point with band energies (9 atoms, 80 k-points, bands at 4 k-points): 33 s on 16 vCPUs (AMD EPYC).", "r²SCAN+rVV10+SOC single point with band energies, 2 runs (9 atoms, 32 k-points, cell with vacuum): 15 s (bands at 10 k-points) and 15 s (with a search for the band edges over many further k-points) on 16 vCPUs (AMD EPYC).", "Together these used 53 vCPU-minutes."]}}